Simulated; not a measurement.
{"formula": "MgNi2Zn3", "space_group": "P6/mmm", "property": "orbital make-up of the electronic states", "method": {"name": "r²SCAN, with Löwdin's projections of the states", "program": "our DFT code", "known_error": "In our tests on 61 crystals, our DFT code and VASP agreed within 0.05 eV on a centre and 1 point on a share nine times in ten, but another choice of orbitals often changes a share by 10 to 60% of itself, and typically moves a centre by 0.1 eV, or by 0.3 for an early metal's d and 0.7 for a metal's p."}, "notes": ["Our DFT code projects the states on free atoms' orbitals, made orthogonal by Löwdin's method, and our own script averages over energy, so counts and shares are approximate.", "A shell's centre is the mean energy of the middle 80% of its filled states, over all its element's atoms, and its marks are the means around their 10% and 90% points. Its count includes its share of the bonds, so a formally empty shell has one too.", "In our tests against measurement (in arXiv:1505.05245 and arXiv:2007.11150), r²SCAN put the d states of Zn and Cd 1.6 to 3.2 eV too high.", "Energies are from the Fermi level, and states are counted down to −12 eV, or −17 for Zn 3d. A shell may have gaps between its marks, so its centre is a mean and needn't be a level. Weight in a distant band can pull a mark far out, and the centre too.", "Densities of states are of both spins, and are converged to about 5%, except beside narrow peaks and in dips. Those at the Fermi level are averaged over about 0.1 eV, so beside a steep edge they take in its tail."], "caution": "Some of these results are doubtful; see the notes after them.", "structure": {"cell": {"a": 8.613, "c": 3.995}, "sites": [["Mg", "1a", 0, 0, 0], ["Mg", "2d", "1/3", "2/3", 0.5], ["Ni", "6l", 0.1809, 0.3618, 0], ["Zn", "3f", 0.5, 0, 0], ["Zn", "6k", 0.2962, 0, 0.5]], "relaxed_in": "r²SCAN", "starting_structure": "a guess, made by putting other elements into another crystal's structure, and relaxing or resizing it with learned potentials"}, "values": {"filled_shells": {"Ni 3d": {"electrons_per_atom": 9.1, "centre_eV": -1.84, "lower_mark_eV": -3.1, "upper_mark_eV": -1.0}, "Zn 3d": {"electrons_per_atom": 10.0, "centre_eV": -7.52, "lower_mark_eV": -8.0, "upper_mark_eV": -7.0}}, "states_at_the_fermi_level_per_eV_per_atom": 0.51, "mean_states_per_eV_per_atom_in_ranges_from_the_fermi_level": {"−1.5 to 0 eV": 0.88, "−0.3 to 0 eV": 0.39, "0 to 0.3 eV": 0.44, "0 to 1.5 eV": 0.32}, "shares_at_the_fermi_level_percent": {"Ni 3d": 42, "Zn 3d": 1, "the rest": 56}, "states_at_the_fermi_level_per_eV_per_atom_of_its_element": {"Ni 3d": 0.64, "Zn 3d": 0.013}}, "ground_state": {"method": "r²SCAN", "program": "our DFT code", "energy_above_hull_meV_per_atom": 44, "magnetic_order": "none"}, "notes_on_the_results": {"notes": ["Within 1.5 eV of the Fermi level the density of states, per eV and atom and averaged over about 0.1 eV, is highest (2.38) at −1.45 eV. It stays above half of that from −2.38 to −1.07 eV, which reaches beyond those 1.5 eV. Within 1.5 eV of the Fermi level it is lowest (0.22) at the upper end of that range.", "The rest of the states lies in shells that aren't named, such as most elements' outer s, or in no orbital, as between the atoms. At the Fermi level it is so large that the named shells are a poor description. Most metals' empty p shells aren't projected on, so their neighbours' counts and shares take in part of that weight."]}, "run_times": {"this_property": ["Our DFT code, r²SCAN single point with density of states (18 atoms, 225 k-points, 1,377-point k-mesh for the density of states): 27 s on 16 vCPUs (AMD EPYC)."]}}